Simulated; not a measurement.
{"formula": "C19H13BrO2", "space_group": "P2_1", "property": "electric field gradients and quadrupole couplings", "method": {"name": "r²SCAN+rVV10", "program": "dft", "known_error": "In our tests on 74 crystals, 83 quadrupole couplings of various elements lay typically 10% from the measured ones, and within 25% four times in five, though small ones can be far off."}, "notes": ["The gradients are for atoms at rest. Vzz is the tensor's principal value of largest size. A coupling is the size of eQVzz/h, for the isotope's tabulated quadrupole moment Q (Stone, IAEA, INDC(NDS)-0833, 2021). A site's number counts its element's sites in the structure's order.", "Our tests had no ²H. Where water or a CH₃, NH₃ or NH₄ group turns, a measured coupling is an average, and can be far smaller.", "The remaining notes are on the crystal's structure and ground state.", "In a crystal of molecules, the gap in r²SCAN+rVV10 was typically 35 to 45% narrower than by G₀W₀ in our tests."], "caution": "Some of these results are doubtful; see the notes after them.", "structure": {"cell": {"a": 8.283, "b": 5.507, "c": 15.675, "beta": 99.61}, "sites": [["C", "2a", 0.0251, 0.0067, 0.4284], ["C", "2a", 0.0375, 0.6397, 0.3452], ["C", "2a", 0.0519, 0.3091, 0.6164], ["C", "2a", 0.1507, 0.6438, 0.9963], ["C", "2a", 0.163, 0.5777, 0.9131], ["C", "2a", 0.1937, 0.0314, 0.4373], ["C", "2a", 0.2055, 0.6673, 0.3508], ["C", "2a", 0.2269, 0.8575, 0.0325], ["C", "2a", 0.2529, 0.7221, 0.8631], ["C", "2a", 0.2839, 0.8628, 0.3982], ["C", "2a", 0.2681, 0.6596, 0.7773], ["C", "2a", 0.313, 0.5, 0.3098], ["C", "2a", 0.3147, 0.0025, 0.9856], ["C", "2a", 0.3303, 0.9381, 0.9], ["C", "2a", 0.3584, 0.7994, 0.7302], ["C", "2a", 0.423, 0.0779, 0.8501], ["C", "2a", 0.447, 0.6492, 0.2789], ["C", "2a", 0.4398, 0.0092, 0.7677], ["C", "2a", 0.4636, 0.887, 0.4098], ["H", "2a", 0.0243, -0.0119, 0.6902], ["H", "2a", 0.0467, 0.6385, 0.5428], ["H", "2a", 0.0823, 0.5317, 0.0344], ["H", "2a", 0.1052, 0.4127, 0.8849], ["H", "2a", 0.183, 0.2865, 0.6214], ["H", "2a", 0.2156, 0.9071, 0.0982], ["H", "2a", 0.2068, 0.4975, 0.7494], ["H", "2a", 0.2575, 0.1804, 0.4738], ["H", "2a", 0.3682, 0.3608, 0.3551], ["H", "2a", 0.3736, 0.167, 0.0136], ["H", "2a", 0.3675, 0.7488, 0.6642], ["H", "2a", 0.3911, 0.7981, 0.2379], ["H", "2a", 0.4844, 0.2394, 0.8788], ["O", "2a", 0.4546, 0.5143, 0.5365], ["O", "2a", 0.4573, 0.2562, 0.6438], ["Br", "2a", 0.1903, 0.3184, 0.2121]], "relaxed_in": "r²SCAN+rVV10", "starting_structure": "a measured one from the Crystallography Open Database"}, "values": {"sites": {"C1": {"Vzz_1e21_V_per_m2": 3.12, "asymmetry": 0.04}, "C2": {"Vzz_1e21_V_per_m2": 2.96, "asymmetry": 0.19}, "C3": {"Vzz_1e21_V_per_m2": 3.65, "asymmetry": 0.05}, "C4": {"Vzz_1e21_V_per_m2": 3.14, "asymmetry": 0.13}, "C5": {"Vzz_1e21_V_per_m2": 2.84, "asymmetry": 0.31}, "C6": {"Vzz_1e21_V_per_m2": 3.44, "asymmetry": 0.17}, "C7": {"Vzz_1e21_V_per_m2": 2.58, "asymmetry": 0.62}, "C8": {"Vzz_1e21_V_per_m2": 2.91, "asymmetry": 0.2}, "C9": {"Vzz_1e21_V_per_m2": 2.95, "asymmetry": 0.08}, "C10": {"Vzz_1e21_V_per_m2": 1.75, "asymmetry": 0.79}, "C11": {"Vzz_1e21_V_per_m2": 3.02, "asymmetry": 0.2}, "C12": {"Vzz_1e21_V_per_m2": 4.07, "asymmetry": 0.19}, "C13": {"Vzz_1e21_V_per_m2": 2.89, "asymmetry": 0.27}, "C14": {"Vzz_1e21_V_per_m2": 2.87, "asymmetry": 0.06}, "C15": {"Vzz_1e21_V_per_m2": 2.81, "asymmetry": 0.22}, "C16": {"Vzz_1e21_V_per_m2": 2.94, "asymmetry": 0.15}, "C17": {"Vzz_1e21_V_per_m2": 4.34, "asymmetry": 0.24}, "C18": {"Vzz_1e21_V_per_m2": 2.18, "asymmetry": 0.71}, "C19": {"Vzz_1e21_V_per_m2": -3.6, "asymmetry": 0.81}, "H1": {"Vzz_1e21_V_per_m2": 2.82, "asymmetry": 0.06, "isotope": "2H", "quadrupole_coupling_size_MHz": 0.195, "highest_NQR_line_MHz": 0.15}, "H2": {"Vzz_1e21_V_per_m2": 2.86, "asymmetry": 0.06, "isotope": "2H", "quadrupole_coupling_size_MHz": 0.198, "highest_NQR_line_MHz": 0.151}, "H3": {"Vzz_1e21_V_per_m2": 2.87, "asymmetry": 0.06, "isotope": "2H", "quadrupole_coupling_size_MHz": 0.198, "highest_NQR_line_MHz": 0.152}, "H4": {"Vzz_1e21_V_per_m2": 2.85, "asymmetry": 0.06, "isotope": "2H", "quadrupole_coupling_size_MHz": 0.197, "highest_NQR_line_MHz": 0.151}, "H5": {"Vzz_1e21_V_per_m2": 2.76, "asymmetry": 0.04, "isotope": "2H", "quadrupole_coupling_size_MHz": 0.19, "highest_NQR_line_MHz": 0.145}, "H6": {"Vzz_1e21_V_per_m2": 2.89, "asymmetry": 0.05, "isotope": "2H", "quadrupole_coupling_size_MHz": 0.2, "highest_NQR_line_MHz": 0.152}, "H7": {"Vzz_1e21_V_per_m2": 2.87, "asymmetry": 0.07, "isotope": "2H", "quadrupole_coupling_size_MHz": 0.199, "highest_NQR_line_MHz": 0.152}, "H8": {"Vzz_1e21_V_per_m2": 2.77, "asymmetry": 0.04, "isotope": "2H", "quadrupole_coupling_size_MHz": 0.191, "highest_NQR_line_MHz": 0.145}, "H9": {"Vzz_1e21_V_per_m2": 2.66, "asymmetry": 0.02, "isotope": "2H", "quadrupole_coupling_size_MHz": 0.184, "highest_NQR_line_MHz": 0.139}, "H10": {"Vzz_1e21_V_per_m2": 2.83, "asymmetry": 0.07, "isotope": "2H", "quadrupole_coupling_size_MHz": 0.196, "highest_NQR_line_MHz": 0.15}, "H11": {"Vzz_1e21_V_per_m2": 2.79, "asymmetry": 0.06, "isotope": "2H", "quadrupole_coupling_size_MHz": 0.193, "highest_NQR_line_MHz": 0.148}, "H12": {"Vzz_1e21_V_per_m2": 2.57, "asymmetry": 0.04, "isotope": "2H", "quadrupole_coupling_size_MHz": 0.177, "highest_NQR_line_MHz": 0.135}, "H13": {"Vzz_1e21_V_per_m2": 2.83, "asymmetry": 0.08, "isotope": "2H", "quadrupole_coupling_size_MHz": 0.196, "highest_NQR_line_MHz": 0.151}, "O1": {"Vzz_1e21_V_per_m2": -14.6, "asymmetry": 0.03, "isotope": "17O", "quadrupole_coupling_size_MHz": 9.04, "highest_NQR_line_MHz": 2.71}, "O2": {"Vzz_1e21_V_per_m2": 15.9, "asymmetry": 0.56, "isotope": "17O", "quadrupole_coupling_size_MHz": 9.82, "highest_NQR_line_MHz": 2.79}, "Br": {"Vzz_1e21_V_per_m2": 75.7, "asymmetry": 0.06, "Vzz_axis": "towards a neighbouring C", "isotope": "79Br", "quadrupole_coupling_size_MHz": 565, "highest_NQR_line_MHz": 283}}}, "ground_state": {"method": "r²SCAN+rVV10", "program": "dft", "energy_above_hull_meV_per_atom": 194, "magnetic_order": "none"}, "notes_on_the_results": {"notes": ["Among the atoms of Br, Vzz lies along 2 different directions.", "By Löwdin's projections, Br's p orbital along the axis of Vzz holds 1.21 electrons, and the two across it 1.96 each on average. These counts move charge from anions to cations, so they compare only between sites with like neighbours, and to about 0.03 electron. In our tests such counts followed large changes of a gradient, but not always those of about 10%.", "Where the asymmetry is near 1, Vzz's sign and axis say little."]}, "run_times": {"this_property": ["r²SCAN+rVV10 single point with electric field gradients (70 atoms, 60 k-points): 56 s on 16 vCPUs (Intel Xeon).", "r²SCAN+rVV10 single point (70 atoms, 60 k-points): 40 s on 16 vCPUs (AMD EPYC).", "Together these used 26 vCPU-minutes."]}}